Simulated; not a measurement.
{"formula": "C11H11N3O6S", "space_group": "Cc", "property": "relaxed structure and formation energy", "method": {"name": "r²SCAN+rVV10", "program": "dft", "known_error": "On molecular and organic crystals with hydrogen in our tests, none with a Hubbard U, it put 14 formation energies 0.1 eV per atom below their measured enthalpies, and made volumes 5% too small, on average. Its competing phases and elements may have used any of our builds. Put on one zero, their energies agreed within 0.13 meV per atom in nine of ten, but about one magnetic run in fifty ended in another state."}, "notes": ["The hull is built from a list of measured and predicted phases of these elements, in the same method. Most of those were relaxed by a learned potential and then loosely by DFT, which in a few left the potential's cell as it was.", "The formation energy leaves out zero-point energy, which matters with so much hydrogen, and in our tests those of compounds rich in N–H bonds lay 0.06 to 0.19 eV per atom below their measured enthalpies.", "The cohesive energy is relative to free atoms, and not to free molecules.", "An organic compound can lie far above the hull and still keep, since its bonds change only over high barriers.", "The groups are judged by their atoms' distances, and leave out bonds to metals.", "A label such as C1 counts that element's sites, in the structure's order.", "The formation energy is relative to graphite, H₂ molecules, O₂ molecules, N₂ molecules and orthorhombic S₈.", "Our list of phases has no other structure of this formula, so none was compared."], "caution": "Some of these results are doubtful; see the notes after them.", "values": {"formation_energy_eV_per_atom": -0.321, "energy_above_hull_meV_per_atom": 305, "cohesive_energy_eV_per_atom": 4.85, "band_gap_eV": 1.97, "gap_is_direct": true, "least_direct_gap_eV": 1.97, "density_g_per_cm3": 1.64, "volume_Å3_per_atom": 9.9, "magnetic_order": "none", "covalent_groups_of_non_metals_per_formula_unit": {"C6H5O4S": 1, "C5H6N3O2": 1}, "dimensions_of_bonding": 0, "is_polar": true, "nearest_neighbours_Å": {"H–O": 0.99, "H–N": 1.01, "C–H": 1.08, "O–N": 1.23, "C–N": 1.32, "C–O": 1.34, "C–C": 1.37, "O–S": 1.46}, "neighbours": {"C1, C4, C5, C9, C10 and C11": "1 H at 1.08 to 1.09 Å and 2 C at 1.37 to 1.40 Å (C–C–C 118 to 121°)", "C2": "2 C at 1.39 Å (120° apart) and 1 S at 1.75 Å", "C3": "1 H at 1.08 Å, 1 N at 1.34 Å and 1 C at 1.37 Å (N–C–C 121°)", "C6": "2 N at 1.32 and 1.37 Å and 1 C at 1.42 Å", "C7": "1 O at 1.34 Å and 2 C at 1.40 Å", "C8": "2 C at 1.38 and 1.42 Å and 1 N at 1.44 Å", "H1, H2, H3, H6, H7, H9 and H11": "1 C at 1.08 to 1.09 Å", "H4": "1 N at 1.04 Å, facing 1 O at 1.68 Å (N–H···O 172°)", "H5": "1 O at 0.99 Å, facing 1 O at 1.68 Å (O–H···O 163°)", "H8 and H10": "1 N at 1.01 to 1.03 Å, facing 1 O at 1.79 to 1.97 Å (N–H···O 124 to 173°)", "O1 and O6": "1 N at 1.23 Å", "O2, O4 and O5": "1 S at 1.46 to 1.47 Å", "O3": "1 H at 0.99 Å and 1 C at 1.34 Å", "N1": "1 H at 1.04 Å and 2 C at 1.34 and 1.37 Å (C–N–C 124°)", "N2": "2 H at 1.01 and 1.03 Å (119° apart) and 1 C at 1.32 Å", "N3": "2 O at 1.23 Å (123° apart) and 1 C at 1.44 Å", "S": "3 O (2 at 1.46 and 1 at 1.47 Å) and 1 C at 1.75 Å"}, "lowest_mixture_of_other_formulas": [{"formula": "(NH4)2SO4", "space_group": "Pna2_1", "share_of_atoms": 0.469, "formation_energy_eV_per_atom": -0.92, "structure_is_from": "the Materials Project"}, {"formula": "C", "share_of_atoms": 0.312}, {"formula": "NH4HCO3", "space_group": "Pccn", "share_of_atoms": 0.156, "formation_energy_eV_per_atom": -0.965, "structure_is_from": "the Materials Project"}, {"formula": "C3H3O3N3", "space_group": "C2/c", "share_of_atoms": 0.062, "formation_energy_eV_per_atom": -0.711, "structure_is_from": "the Materials Project"}], "energy_above_that_mixture_meV_per_atom": 305}, "structure": {"cell": {"a": 8.904, "b": 13.196, "c": 10.811, "beta": 94.07}, "sites": [["C", "4a", 0, 0.0053, 0], ["C", "4a", 0.0364, 0.0922, 0.9354], ["C", "4a", 0.1012, 0.2766, 0.4127], ["C", "4a", 0.1352, 0.2833, 0.5384], ["C", "4a", 0.2488, 0.2211, 0.5907], ["C", "4a", 0.2921, 0.1521, 0.3871], ["C", "4a", 0.3044, 0.4679, 0.8413], ["C", "4a", 0.326, 0.1561, 0.5176], ["C", "4a", 0.3377, 0.4432, 0.2785], ["C", "4a", 0.3848, 0.443, 0.9531], ["C", "4a", 0.4547, 0.3819, 0.3252], ["H", "4a", 0.0141, 0.3211, 0.3636], ["H", "4a", 0.0625, 0.0138, 0.5866], ["H", "4a", 0.0765, 0.337, 0.5928], ["H", "4a", 0.153, 0.215, 0.2466], ["H", "4a", 0.1943, 0.3443, 0.8389], ["H", "4a", 0.2789, 0.222, 0.6895], ["H", "4a", 0.2719, 0.425, 0.1933], ["H", "4a", 0.33, 0.0981, 0.2136], ["H", "4a", 0.3558, 0.3748, 1.0017], ["H", "4a", 0.4514, 0.0555, 0.3374], ["H", "4a", 0.4844, 0.3142, 0.2753], ["O", "4a", 0.0319, 0.4487, 0.0117], ["O", "4a", 0.1281, 0.2331, 0.0932], ["O", "4a", 0.1942, 0.408, 0.7912], ["O", "4a", 0.2347, 0.2274, 0.8922], ["O", "4a", 0.3019, 0.0986, 0.0484], ["O", "4a", 0.4533, 0.0902, 0.6904], ["N", "4a", 0.1766, 0.213, 0.3426], ["N", "4a", 0.36, 0.0962, 0.307], ["N", "4a", 0.4446, 0.095, 0.5767], ["S", "4a", 0.1858, 0.1679, 0.9964]], "relaxed_in": "r²SCAN+rVV10", "before_relaxation": {"source": "a measured one from the Crystallography Open Database", "space_group": "Cc", "cell": {"a": 9.068, "b": 13.518, "c": 10.92, "beta": 94.04}, "sites": [["C", "4a", 0, 0.0051, 0], ["C", "4a", 0.0345, 0.0903, 0.9371], ["C", "4a", 0.1027, 0.2753, 0.4132], ["C", "4a", 0.1356, 0.2819, 0.5354], ["C", "4a", 0.2454, 0.221, 0.5878], ["C", "4a", 0.2893, 0.1536, 0.3877], ["C", "4a", 0.3098, 0.4669, 0.8452], ["C", "4a", 0.3205, 0.1578, 0.5168], ["C", "4a", 0.3411, 0.4469, 0.2829], ["C", "4a", 0.3883, 0.4437, 0.9542], ["C", "4a", 0.4537, 0.386, 0.3285], ["H", "4a", 0.0273, 0.3142, 0.3765], ["H", "4a", 0.0527, 0.0106, 0.5736], ["H", "4a", 0.0859, 0.3261, 0.5831], ["H", "4a", 0.1526, 0.2109, 0.266], ["H", "4a", 0.194, 0.364, 0.8372], ["H", "4a", 0.2683, 0.2231, 0.6721], ["H", "4a", 0.2861, 0.4303, 0.2107], ["H", "4a", 0.3293, 0.1008, 0.2326], ["H", "4a", 0.3658, 0.3867, 0.9967], ["H", "4a", 0.4279, 0.0603, 0.3354], ["H", "4a", 0.4758, 0.3288, 0.2863], ["O", "4a", 0.0219, 0.4474, 0.0141], ["O", "4a", 0.1167, 0.2267, 0.0951], ["O", "4a", 0.1994, 0.4078, 0.7949], ["O", "4a", 0.2223, 0.2273, 0.8976], ["O", "4a", 0.2938, 0.1026, 0.0491], ["O", "4a", 0.4424, 0.0921, 0.6893], ["N", "4a", 0.1774, 0.213, 0.3434], ["N", "4a", 0.3566, 0.0985, 0.3096], ["N", "4a", 0.4359, 0.0966, 0.5775], ["S", "4a", 0.1775, 0.1671, 0.9989]]}}, "measured": ["Measured at an unlisted temperature: a = 9.068 Å, b = 13.518 Å, c = 10.920 Å and β = 94.04° (Lv et al., Acta Crystallographica E, 2012; COD 2235569). The relaxed volume is 5.1% smaller. In the measured cell, the relaxed fractional coordinates put every atom but H within 0.12 Å of its measured place, and every H within 0.27 Å. A measured place of H is often rough, above all where it was found with X-rays, which hardly see H and put it too near the atom that it is bonded to."], "notes_on_the_results": {"notes": ["DFT reaches this structure both by itself and after a learned potential has taken the relaxation's first steps. No distortion of lower symmetry was looked for, except any that an order of spins or orbitals brings, so the crystal may be unstable against one.", "Its volume ends 5% smaller than in the measured structure from which it began. The calculation leaves out thermal and zero-point expansion.", "The strongest bonds, judged by their lengths, form separate C₆H₅O₄S and C₅H₆O₂N₃ groups, and the shortest contact between those is H–O at 1.68 Å. Between atoms other than H it is O–O at 2.63 Å.", "No moments survive from a start with parallel spins.", "The band gap is direct, at Γ. The conduction bands are as low at a point near k = (0.27, 0, −0.2), to within 0.01 eV. Here k is in the reciprocal axes of the conventional cell.", "In our tests on crystals of molecules, so narrow a gap in r²SCAN+rVV10 was typically 25 to 40% narrower than HSE06's, which may itself be too narrow."]}, "run_times": {"relaxation_and_ground_state": ["The learned potential PET-MAD, first guess at the structure, which DFT may not use (64 atoms): 37 s on 4 vCPUs (Intel Xeon).", "r²SCAN+rVV10 single point, 2 runs (64 atoms, 18 k-points, spin-polarised): 21 to 26 s each on 16 vCPUs (AMD EPYC).", "r²SCAN+rVV10 relaxation, 3 runs (64 atoms): from 21 s (63 k-points, 2 steps) to 40 s (18 k-points, 12 steps) on 16 vCPUs (AMD EPYC), summing to 89 s.", "r²SCAN+rVV10 single point with band energies, 3 runs (64 atoms, 18 k-points): from 18 s (bands at 17 k-points) to 58 s (bands at 52 k-points) on 16 vCPUs (AMD EPYC), summing to 95 s.", "Together these used 64 vCPU-minutes."]}}